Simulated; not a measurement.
{"formula": "Ag3Sn4Se8", "space_group": "C2/m", "property": "Bader charges", "method": {"name": "r²SCAN+rVV10, with Bader's analysis of the density", "program": "our DFT code", "known_error": "In our tests on over 100 crystals, our DFT code's and VASP's mean charges of an element differed by 0.01 e in the median, and by about 0.3 e at most, in perchlorates, where our DFT code's match a calculation with all the electrons."}, "notes": ["Sites are numbered by element in the order of the structure's list, and are given only where an element's atoms differ by 0.05 e or more.", "A Bader charge is not an oxidation state: in a salt it's usually smaller, and in an alloy it also counts how the atoms share the space.", "Our own script averages the atoms' charges, and gives any maximum of the density on a bond between two like atoms of a non-metal or metalloid to those atoms.", "Electrons between the atoms, as in an electride, count as an atom's unless the density has a maximum there.", "The values leave out spin–orbit coupling."], "structure": {"cell": {"a": 11.267, "b": 11.316, "c": 7.931, "beta": 134.72}, "sites": [["Ag", "2a", 0, 0, 0], ["Ag", "4e", 0.25, 0.25, 0], ["Sn", "2b", 0, 0.5, 0], ["Sn", "2d", 0, 0.5, 0.5], ["Sn", "4f", 0.25, 0.25, 0.5], ["Se", "4g", 0, 0.2483, 0], ["Se", "4h", 0, 0.2565, 0.5], ["Se", "4i", 0.2471, 0, 0.4938], ["Se", "4i", 0.2597, 0, 0.0227]], "relaxed_in": "r²SCAN+rVV10", "starting_structure": "a calculated one from the Alexandria database"}, "values": {"mean_charges_e": {"Ag": 0.4, "Sn": 1.14, "Se": -0.72}, "charges_of_unlike_sites_e": {"Sn1": 1.09, "Sn2": 1.33, "Sn3": 1.06, "Se1": -0.73, "Se2": -0.72, "Se3": -0.77, "Se4": -0.65}, "mean_basin_volumes_Å3": {"Ag": 19.0, "Sn": 19.3, "Se": 28.1}}, "ground_state": {"method": "r²SCAN+rVV10", "program": "our DFT code", "energy_above_hull_meV_per_atom": 39, "magnetic_order": "none"}, "run_times": {"this_property": ["Our DFT code, r²SCAN+rVV10 single point with Bader charges (15 atoms, 288 k-points): 56 s on 16 vCPUs (Intel Xeon)."]}}